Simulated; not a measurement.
{"solid": "Ni3Si", "about": "A crystal that was tested as a rival to conductors in their atomic layer deposition. It may be unstable, or no solid at these temperatures. It was relaxed from a database's structure, with no shaking. No other forms were searched, so this needn't be the lowest or the usual one.", "method": "Plane-wave PAW DFT, with no Hubbard U or spin–orbit coupling. rev-vdW-DF2 made the structures, and the other functionals are single points on those. Each energy had a search for lower electronic states, and is extrapolated to no smearing. optB88-vdW is close kin to rev-vdW-DF2, so their agreement shows little, and RPBE has no dispersion, which leaves layered and molecular crystals strained or unbound. Every functional's thermal terms come from rev-vdW-DF2's harmonic phonons (by phonopy), at a fixed volume, with no electronic, magnetic or configurational entropy. Melting, sublimation and other changes of phase are ignored.", "lab_check": "Against 26 measured enthalpies of formation of silicides and aluminides, the mean absolute error was 0.032 eV an atom (5.9% of the mean size) in rev-vdW-DF2, 0.046 (8.6%) in r²SCAN+rVV10, 0.049 (9.1%) in optB88-vdW and 0.026 (4.8%) in RPBE. In rev-vdW-DF2, 226 differences between them of over 0.1 eV an atom (0.29 on average) were 15% off, and 100% had the right sign. So rev-vdW-DF2 met our pass mark (0.07 eV an atom and 15%, with differences under 50% off and 85% right in sign). Other solids weren't checked.", "formation_in_eV_an_atom": {"from": "solid Ni and solid Si", "static_energy": {"rev-vdW-DF2": -0.445, "r²SCAN+rVV10": -0.445, "optB88-vdW": -0.386, "RPBE": -0.429}, "agreement_on_that": "The methods agree on the sign, and range over 0.06 eV an atom, or 14% of their mean.", "enthalpy_at_298_K": {"rev-vdW-DF2": -0.447, "r²SCAN+rVV10": -0.447, "optB88-vdW": -0.387, "RPBE": -0.431}, "free_energy_at_200_°C": {"rev-vdW-DF2": -0.452, "r²SCAN+rVV10": -0.452, "optB88-vdW": -0.392, "RPBE": -0.436}, "free_energy_at_300_°C": {"rev-vdW-DF2": -0.453, "r²SCAN+rVV10": -0.453, "optB88-vdW": -0.394, "RPBE": -0.437}, "free_energy_at_400_°C": {"rev-vdW-DF2": -0.454, "r²SCAN+rVV10": -0.455, "optB88-vdW": -0.395, "RPBE": -0.438}}, "in_rev-vdW-DF2": {"space_group": "Pm-3m (221)", "volume_in_Å³_an_atom": 10.65, "shortest_distances_in_Å": {"Ni–Ni": 2.469, "Ni–Si": 2.469}, "structure": {"cell": {"a_Å": 3.492, "b_Å": 3.492, "c_Å": 3.492, "alpha": 90.0, "beta": 90.0, "gamma": 90.0}, "fractional_positions": "Si 0.0000 0.0000 0.0000; Ni 0.0000 0.5000 0.5000; Ni 0.5000 0.5000 0.0000; Ni 0.5000 0.0000 0.5000"}, "phonons": {"atoms_in_the_supercell": 48, "highest_in_cm⁻¹_with_no_LO–TO_splitting": 342, "zero_point_energy_in_eV_an_atom": 0.041, "entropy_at_298_K_in_J/K_a_mole_of_formula_units": 105.7}}, "run_times": ["rev-vdW-DF2 relaxation of a crystal (4 atoms): 4 s on 16 vCPUs (AMD EPYC).", "rev-vdW-DF2 single point, with a search for lower electronic states (4 atoms): 13 s on 16 vCPUs (AMD EPYC).", "r²SCAN+rVV10 single point, with a search for lower electronic states (4 atoms): 18 s on 16 vCPUs (AMD EPYC).", "optB88-vdW single point, with a search for lower electronic states (4 atoms): 11 s on 16 vCPUs (AMD EPYC).", "RPBE single point, with a search for lower electronic states (4 atoms): 8 s on 16 vCPUs (AMD EPYC).", "rev-vdW-DF2 forces for phonopy's finite displacements, in the DFT code (48 atoms): 83 s on 16 vCPUs (AMD EPYC)."]}